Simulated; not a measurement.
{"formula": "Sr3P2S8", "space_group": "P-3m1", "property": "electric field gradients and quadrupole couplings", "method": {"name": "r²SCAN", "program": "dft", "known_error": "In our tests on 74 crystals, 83 quadrupole couplings of various elements lay typically 10% from the measured ones, and within 25% four times in five, though small ones can be far off."}, "notes": ["The gradients are for atoms at rest. Vzz is the tensor's principal value of largest size. A coupling is the size of eQVzz/h, for the isotope's tabulated quadrupole moment Q (Stone, IAEA, INDC(NDS)-0833, 2021). A site's number counts its element's sites in the structure's order.", "The remaining notes are on the crystal's structure and ground state.", "The gap in r²SCAN is typically 20 to 30% too narrow, by our tests."], "caution": "The crystal's structure or ground state is in some doubt; see the notes after the results.", "structure": {"cell": {"a": 6.561, "c": 8.338}, "sites": [["Sr", "1a", 0, 0, 0], ["Sr", "2d", "1/3", "2/3", 0.3768], ["P", "2d", "1/3", "2/3", 0.789], ["S", "2d", "1/3", "2/3", 0.029], ["S", "6i", 0.1681, 0.8319, 0.6932]], "relaxed_in": "r²SCAN", "starting_structure": "a guess, made by putting other elements into another crystal's structure, and relaxing or resizing it with learned potentials"}, "values": {"sites": {"Sr1": {"Vzz_1e21_V_per_m2": -5.73, "asymmetry": 0.0, "isotope": "87Sr", "quadrupole_coupling_size_MHz": 42.2, "highest_NQR_line_MHz": 7.04}, "Sr2": {"Vzz_1e21_V_per_m2": -0.74, "asymmetry": 0.0, "isotope": "87Sr", "quadrupole_coupling_size_MHz": 5.44, "highest_NQR_line_MHz": 0.907}, "P": {"Vzz_1e21_V_per_m2": -0.132, "asymmetry": 0.0}, "S1": {"Vzz_1e21_V_per_m2": 18.0, "asymmetry": 0.0, "Vzz_axis": "along c (towards a neighbouring P)", "isotope": "33S", "quadrupole_coupling_size_MHz": 30.1, "highest_NQR_line_MHz": 15.1}, "S2": {"Vzz_1e21_V_per_m2": 17.1, "asymmetry": 0.08, "Vzz_axis": "towards a neighbouring P", "isotope": "33S", "quadrupole_coupling_size_MHz": 28.7, "highest_NQR_line_MHz": 14.4}}}, "ground_state": {"method": "r²SCAN", "program": "dft", "energy_above_hull_meV_per_atom": 61, "magnetic_order": "none"}, "notes_on_the_results": {"notes": ["By Löwdin's projections, S1's p orbital along the axis of Vzz holds 1.21 electrons, and the two across it 1.75 each on average; S2's p orbital along the axis of Vzz holds 1.20 electrons, and the two across it 1.71 each on average. These counts move charge from anions to cations, so they compare only between sites with like neighbours, and to about 0.03 electron. In our tests such counts followed large changes of a gradient, but not always those of about 10%.", "The remaining notes are on the crystal's structure and ground state.", "The crystal lies 61 meV per atom above another structure of this formula, one built by analogy with a form of Eu₃As₂S₈, in space group R-3c."]}, "run_times": {"this_property": ["r²SCAN single point with electric field gradients (13 atoms, 144 k-points): 9 s on 4 vCPUs (AMD EPYC).", "r²SCAN single point (13 atoms, 144 k-points): 15 s on 4 vCPUs (AMD EPYC).", "Together these used 96 vCPU-seconds."]}}